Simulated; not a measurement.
{"material": "amorphous SiO₂/largely crystalline HfO₂ with an oxide layer of 75% Y and 25% Ge", "family": "dipole layers between amorphous silica and largely crystalline hafnia", "design": {"dopant": "Y", "codopant": "Ge", "share": 25}, "added_cations_1e14_per_cm2": {"Ge": 1.81, "Y": 5.44}, "method": "Learned potentials made this structure. NEP89 quenched the two films, and PET-MAD relaxed them, and then, with every mass set to 25 u, melted the middle of the stack at 5000 K, held it at 3200 K for 4.5 ps, cooled it to 1400 K in 9 ps and then to 100 K, and relaxed it. r²SCAN at 500 eV (PAW, Γ point, dipole correction) then relaxed it for up to 12 steps, towards 0.12 eV/Å. Atoms tagged 0 stayed where the potentials put them, and those tagged 2 moved as one body. The undoped stacks' and crystalline oxides' values were calculated beforehand in the DFT code, with the same PAW files. A threshold shift is the vacuum step of a blank, which is the same stack with a layer of HfO₂, less this stack's.", "check_against_measurements": "This method missed its check: for six elements, differences between mean shifts were 0.32 V off, where 0.25 was allowed and predicting no change gives 0.44. That supports a large change's direction, and not its size. The other quantities are unchecked. No measured shift was compared for Ge. Measured with Y alone, in other stacks: −0.14 V for 0.1 nm of its oxide, and −0.22 V for 0.7 nm (Zheng et al., IEEE Transactions on Electron Devices, 2022).", "limits": "There is no silicon channel, gate metal or fixed charge, and the layer was put at the interface by hand. The potentials have no explicit long-range electrostatics. PET-MAD's energies favour large dipoles more than r²SCAN's do, so it probably exaggerates differences between layers. The slab's free faces can set its gap. The melt's height is fixed by an assumed volume for each oxide, which the added thickness mostly repeats.", "note": "This is one small glass. Its step scatters from glass to glass by 0.6 to 1.2 V, depending on the layer, so only the mean of many is a prediction. A state's shares are as the DFT code divides it among the atoms, and another division would give other shares.", "zero_of_the_shifts": "The blank only adds HfO₂ to HfO₂, which should shift nothing, yet its vacuum step lies 0.26 ± 0.05 V from that of the stack with no layer, for an unknown cause. So the zero of these shifts is unsure by about that much, and those from the blank were mostly more negative than the measured ones.", "threshold_shift_of_all_cells_V": {"mean": -0.322, "standard_error": 0.075, "cells": 128, "mean_from_the_stack_with_no_layer": -0.057}, "r2SCAN": {"vacuum_step_hafnia_less_silica_eV": -0.088, "slab_gap_eV": 3.789, "highest_filled_state_shares": {"O": 0.95, "Si": 0.0, "Hf": 0.05, "Y": 0.0, "Ge": 0.0}, "lowest_empty_state_shares": {"O": 0.58, "Si": 0.02, "Hf": 0.28, "Y": 0.05, "Ge": 0.08}, "threshold_shift_V": -0.366, "largest_force_left_eV_per_angstrom": 0.079, "dopants": {"Ge": {"effective_coordination_number": 3.91, "oxygen_bond_angstrom": 1.755, "share_of_its_oxygens_on_Si": 0.25, "share_of_its_oxygens_on_Hf": 0.62}, "Y": {"effective_coordination_number": 5.64, "oxygen_bond_angstrom": 2.288, "share_of_its_oxygens_on_Si": 0.52, "share_of_its_oxygens_on_Hf": 0.52}}, "Si_O_Si_bridges": 40, "oxygens_on_one_Si": 15, "O_O_bonds": 0}, "structure_from_the_learned_potentials": {"cell_angstrom": [10.5, 10.5, 29.0], "elements": "O O Si Si Si O O O Si O O Si O O Si O Si O Si Si O O O O O Si O Si O O O O Si O Si Si O O Si O O O O Si O O O O O O Si O O Si O O O O O O Si O Si O Si Si O O O Si Si O O O O O O O Hf O O Hf O Hf O Hf Hf O Hf O Hf Hf O O Hf O O O Hf O O O O O O Hf O O Hf O O Hf O O Hf O Hf O Hf O Hf Hf Hf O Hf O Hf O O O Hf O O O O O O O O O Hf O O Hf O O Y O O Ge Y O O O Y O Y Ge O Y O Y O O O", "tags": "111000111001100110111010000111100000001000100111101011110011111010111000221111211121221112211211222122211221112111112111122122111212121122111112111111111111111111111", "positions_angstrom": [[6.11, 0.26, 10.836], [8.892, 0.144, 10.904], [0.767, 5.382, 11.037], [5.177, 0.056, 6.742], [10.236, 8.836, 7.128], [8.065, 0.122, 8.442], [0.91, 2.233, 12.568], [1.927, 10.436, 10.308], [0.105, 1.443, 13.792], [1.141, 4.42, 7.522], [4.697, 5.555, 5.562], [2.137, 2.964, 11.787], [7.108, 3.021, 12.108], [2.021, 5.082, 5.157], [1.091, 3.98, 5.956], [4.865, 7.472, 12.285], [3.88, 1.242, 13.442], [6.965, 6.523, 6.705], [9.452, 10.449, 9.446], [4.684, 4.879, 9.301], [1.282, 6.104, 9.628], [5.476, 10.496, 8.305], [8.335, 6.791, 9.128], [4.266, 1.364, 6.343], [8.49, 2.088, 6.713], [3.159, 6.142, 5.688], [2.283, 10.496, 5.372], [6.468, 0.778, 9.399], [6.092, 6.731, 14.961], [2.021, 4.571, 11.722], [4.613, 6.434, 9.773], [9.384, 10.019, 6.332], [2.674, 8.983, 5.886], [4.204, 9.258, 6.463], [2.622, 1.268, 6.356], [8.585, 3.684, 6.369], [8.774, 4.814, 7.549], [2.877, 6.382, 7.275], [1.579, 1.197, 9.398], [6.706, 0.15, 6.136], [2.934, 7.616, 5.004], [1.292, 8.655, 6.717], [2.011, 8.431, 11.93], [8.154, 0.487, 6.863], [1.854, 2.555, 5.777], [4.023, 8.954, 10.334], [3.19, 4.462, 8.931], [3.346, 1.261, 15.0], [5.085, 3.976, 10.585], [9.471, 7.399, 6.936], [6.191, 4.276, 11.741], [7.084, 4.106, 5.778], [7.085, 5.439, 11.009], [9.336, 6.658, 13.01], [0.704, 10.453, 14.156], [6.522, 8.031, 10.381], [10.009, 3.853, 5.522], [5.543, 4.683, 7.925], [5.473, 1.392, 13.816], [10.047, 4.401, 10.731], [7.647, 6.888, 10.572], [3.372, 6.856, 14.508], [2.875, 9.577, 11.294], [2.164, 1.002, 7.915], [4.97, 7.719, 10.68], [2.068, 5.464, 8.338], [2.073, 2.467, 10.238], [7.18, 2.206, 9.402], [7.21, 9.679, 14.293], [8.352, 6.4, 7.568], [6.032, 5.204, 6.452], [10.206, 9.215, 8.709], [9.396, 3.256, 22.352], [1.89, 10.116, 21.733], [9.748, 1.636, 20.183], [2.484, 10.363, 18.3], [8.182, 9.008, 16.869], [5.554, 4.91, 13.156], [3.333, 8.516, 22.182], [1.127, 6.367, 17.91], [6.85, 1.885, 21.434], [1.019, 6.794, 19.879], [9.975, 8.6, 23.996], [5.935, 3.66, 21.088], [1.921, 1.521, 23.658], [3.102, 1.48, 21.995], [5.343, 1.924, 15.829], [4.917, 5.635, 21.16], [7.272, 5.172, 15.094], [4.15, 3.298, 22.148], [8.708, 1.337, 22.147], [0.76, 0.034, 19.868], [0.515, 8.634, 19.702], [6.832, 4.672, 22.892], [6.05, 10.258, 21.067], [9.286, 3.459, 18.136], [9.787, 6.95, 22.111], [7.234, 7.663, 23.923], [5.958, 6.536, 22.971], [4.202, 2.106, 17.475], [9.901, 10.091, 21.856], [1.526, 3.472, 21.858], [2.002, 8.568, 23.812], [7.85, 9.028, 20.554], [9.656, 7.703, 14.205], [0.647, 6.842, 23.572], [1.744, 6.732, 21.873], [1.932, 1.676, 20.298], [4.852, 6.993, 19.645], [2.408, 4.865, 19.998], [1.914, 4.947, 23.881], [4.389, 0.249, 18.398], [9.17, 7.189, 18.643], [7.595, 1.313, 16.345], [7.53, 8.507, 18.769], [5.491, 10.405, 16.55], [8.741, 5.16, 22.113], [7.71, 4.365, 20.356], [0.664, 3.313, 19.964], [2.811, 4.53, 16.415], [3.458, 4.068, 18.316], [3.044, 5.093, 22.172], [0.533, 3.304, 23.552], [0.867, 6.021, 15.408], [8.404, 8.459, 22.518], [9.917, 1.339, 23.84], [2.587, 6.539, 16.424], [10.131, 5.163, 20.163], [7.23, 0.39, 18.979], [7.4, 10.253, 22.516], [8.413, 5.326, 18.747], [9.937, 5.13, 23.893], [8.567, 7.4, 11.787], [5.418, 8.308, 21.734], [7.484, 6.734, 21.592], [5.445, 8.978, 19.107], [3.963, 6.683, 23.233], [4.329, 10.44, 22.42], [10.419, 1.292, 9.256], [6.706, 6.611, 18.739], [8.665, 1.48, 18.189], [4.585, 0.981, 20.182], [3.927, 6.188, 18.034], [0.709, 10.189, 23.446], [8.569, 5.354, 13.59], [9.105, 1.576, 13.224], [1.33, 8.066, 13.828], [0.379, 2.215, 15.249], [1.566, 8.52, 16.074], [7.178, 10.097, 15.924], [7.252, 0.53, 12.639], [3.517, 10.465, 12.532], [10.318, 0.42, 17.914], [8.598, 5.531, 16.568], [8.906, 2.642, 10.895], [5.167, 3.797, 19.273], [0.541, 4.069, 16.393], [4.884, 6.508, 13.706], [1.514, 3.193, 18.186], [1.518, 0.319, 16.26], [3.473, 2.571, 12.601], [9.994, 7.467, 16.517], [3.108, 7.832, 20.23], [0.318, 6.357, 12.315], [6.197, 3.682, 15.771]]}, "structure_after_r2SCAN": {"cell_angstrom": [10.5, 10.5, 29.0], "elements": "O O Si Si Si O O O Si O O Si O O Si O Si O Si Si O O O O O Si O Si O O O O Si O Si Si O O Si O O O O Si O O O O O O Si O O Si O O O O O O Si O Si O Si Si O O O Si Si O O O O O O O Hf O O Hf O Hf O Hf Hf O Hf O Hf Hf O O Hf O O O Hf O O O O O O Hf O O Hf O O Hf O O Hf O Hf O Hf O Hf Hf Hf O Hf O Hf O O O Hf O O O O O O O O O Hf O O Hf O O Y O O Ge Y O O O Y O Y Ge O Y O Y O O O", "tags": "111000111001100110111010000111100000001000100111101011110011111010111000221111211121221112211211222122211221112111112111122122111212121122111112111111111111111111111", "positions_angstrom": [[6.088, 0.141, 10.784], [8.891, 0.046, 10.895], [0.696, 5.312, 10.957], [5.177, 0.056, 6.742], [10.236, 8.836, 7.128], [8.065, 0.122, 8.442], [0.752, 2.132, 12.399], [1.798, 10.335, 10.23], [0.038, 1.243, 13.629], [1.141, 4.42, 7.522], [4.697, 5.555, 5.562], [2.05, 2.887, 11.744], [7.079, 2.998, 12.111], [2.021, 5.082, 5.157], [1.091, 3.98, 5.956], [4.963, 7.529, 12.204], [3.801, 1.065, 13.3], [6.965, 6.523, 6.705], [9.447, 10.43, 9.438], [4.642, 4.803, 9.278], [1.273, 6.084, 9.611], [5.476, 10.496, 8.305], [8.409, 6.774, 9.126], [4.266, 1.364, 6.343], [8.49, 2.088, 6.713], [3.159, 6.142, 5.688], [2.283, 10.496, 5.372], [6.477, 0.744, 9.392], [6.042, 6.556, 14.897], [1.915, 4.495, 11.704], [4.488, 6.324, 9.823], [9.384, 10.019, 6.332], [2.674, 8.983, 5.886], [4.204, 9.258, 6.463], [2.622, 1.268, 6.356], [8.585, 3.684, 6.369], [8.774, 4.814, 7.549], [2.877, 6.382, 7.275], [1.534, 1.154, 9.375], [6.706, 0.15, 6.136], [2.934, 7.616, 5.004], [1.292, 8.655, 6.717], [2.022, 8.216, 11.743], [8.154, 0.487, 6.863], [1.854, 2.555, 5.777], [3.966, 8.887, 10.164], [3.16, 4.396, 8.871], [3.29, 0.962, 14.844], [5.034, 3.844, 10.522], [9.471, 7.399, 6.936], [6.158, 4.204, 11.636], [7.084, 4.106, 5.778], [7.01, 5.362, 10.844], [9.208, 6.57, 12.911], [0.654, 10.248, 13.887], [6.445, 7.934, 10.134], [10.009, 3.853, 5.522], [5.543, 4.683, 7.925], [5.403, 1.199, 13.625], [10.013, 4.312, 10.601], [7.57, 6.833, 10.483], [3.328, 6.73, 14.298], [2.791, 9.439, 11.133], [2.164, 1.002, 7.915], [4.92, 7.676, 10.578], [2.068, 5.464, 8.338], [2.099, 2.394, 10.201], [7.181, 2.168, 9.45], [7.041, 9.308, 14.036], [8.352, 6.4, 7.568], [6.032, 5.204, 6.452], [10.206, 9.215, 8.709], [9.309, 2.83, 22.03], [1.803, 9.691, 21.411], [9.649, 1.223, 19.856], [2.385, 10.0, 18.049], [8.085, 8.64, 16.591], [5.503, 4.877, 13.016], [3.245, 8.091, 21.859], [1.008, 5.93, 17.616], [6.766, 1.46, 21.114], [0.9, 6.368, 19.592], [9.887, 8.175, 23.674], [5.842, 3.236, 20.77], [1.834, 1.096, 23.336], [3.014, 1.054, 21.673], [5.333, 1.613, 15.648], [4.826, 5.216, 20.855], [7.156, 4.924, 14.88], [4.063, 2.873, 21.826], [8.62, 0.912, 21.825], [0.678, -0.386, 19.564], [0.472, 8.22, 19.312], [6.744, 4.247, 22.57], [5.959, 9.849, 20.771], [9.193, 3.076, 17.834], [9.7, 6.525, 21.788], [7.146, 7.238, 23.601], [5.871, 6.111, 22.649], [4.133, 1.731, 17.244], [9.814, 9.666, 21.534], [1.438, 3.047, 21.536], [1.914, 8.142, 23.49], [7.754, 8.628, 20.238], [9.58, 7.572, 14.111], [0.56, 6.417, 23.249], [1.657, 6.306, 21.551], [1.832, 1.268, 19.983], [4.775, 6.588, 19.362], [2.299, 4.461, 19.679], [1.826, 4.522, 23.559], [4.289, -0.143, 18.126], [9.06, 6.803, 18.402], [7.456, 0.937, 16.049], [7.416, 8.111, 18.465], [5.368, 10.009, 16.291], [8.653, 4.734, 21.79], [7.609, 3.938, 20.039], [0.578, 2.904, 19.641], [2.715, 4.215, 16.1], [3.356, 3.704, 17.994], [2.957, 4.667, 21.85], [0.445, 2.879, 23.23], [0.799, 5.775, 15.119], [8.316, 8.034, 22.196], [9.829, 0.914, 23.518], [2.506, 6.22, 16.148], [10.025, 4.744, 19.868], [7.148, -0.011, 18.648], [7.313, 9.828, 22.194], [8.299, 4.945, 18.456], [9.85, 4.705, 23.571], [8.366, 7.364, 11.772], [5.33, 7.882, 21.412], [7.392, 6.316, 21.252], [5.342, 8.586, 18.814], [3.875, 6.258, 22.911], [4.241, 10.015, 22.097], [10.383, 1.286, 9.234], [6.596, 6.21, 18.412], [8.591, 1.099, 17.905], [4.502, 0.604, 19.892], [3.819, 5.828, 17.752], [0.621, 9.764, 23.124], [8.481, 5.219, 13.409], [9.014, 1.426, 13.162], [1.253, 7.916, 13.638], [0.336, 1.944, 15.087], [1.486, 8.259, 15.874], [7.033, 9.697, 15.676], [7.221, 0.31, 12.56], [3.424, 10.34, 12.344], [10.217, 0.022, 17.6], [8.55, 5.182, 16.301], [8.898, 2.574, 10.977], [5.063, 3.447, 18.961], [0.41, 3.839, 16.157], [4.886, 6.485, 13.573], [1.431, 2.797, 17.859], [1.456, 0.075, 16.055], [3.341, 2.46, 12.601], [9.967, 7.205, 16.339], [3.023, 7.417, 19.928], [0.168, 6.314, 12.161], [6.131, 3.404, 15.584]]}, "run_times": ["melt and quench of 2 cells with the learned potential PET-MAD, 64 runs (165 atoms): 2,286 to 6,324 s each on 4 vCPUs (AMD EPYC, Intel Xeon).", "r²SCAN relaxation, 128 runs (165 atoms): 93 to 1,275 s each on 16 vCPUs (AMD EPYC, Intel Xeon).", "HSE06 single point, 4 runs (165 atoms): 415 to 929 s each on 16 vCPUs (AMD EPYC, Intel Xeon)."]}